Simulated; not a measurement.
{"material": "amorphous Nb₀.₉Hf₀.₁O₂.₄₅ on Ge₇Sn", "family": "amorphous insulators on silicon, germanium and other cubic channels", "design": {"channel": "Ge7Sn", "host": "Nb", "guest": "Hf", "share": 0.1, "nitrogen": 0}, "what": "one periodic stack of amorphous Nb₀.₉Hf₀.₁O₂.₄₅ and Ge₇Sn(001), with two interfaces", "formula": "Hf4Nb34Sn12Ge76O109", "method": "A stack is periodic, with two abrupt interfaces on Ge₇Sn(001), and has no native oxide, interlayer, hydrogen or fixed charge. The insulator has just enough extra anions to take the electrons of the faces' cut bonds. The channel is an unstrained, ordered cell of eight atoms, and not a random alloy. The insulator was melted and quenched between the faces by the learned potential PET-MAD, with every mass set to 25 u, under restraints that keep the channel whole, its back bonds free of anions, the anions apart and the film unpolarised. Then r²SCAN relaxed it for up to about eight steps at one k-point, with the channel's inner planes held, and lined up the two sides by the potentials at their atoms. The insulator's edges are medians over 6 cells of the glass alone, which PET-MAD quenched and r²SCAN relaxed. They are from PBE0 with 1/ε∞ of exact exchange, in one snapshot of PET-MAD's zero-point and 300 K vibrations. The channel's edges are HSE06's at r²SCAN's lattice, with the valence edge raised as spin–orbit coupling raises r²SCAN's. The code is our DFT code, but for the channel's lattice and spin–orbit shift and the glass's ε∞, which are VASP's.", "check_against_measurements": {"summary": "This method failed its check, against internal photoemission from one group on 12 channels and photoemission from seven groups on silicon. Between channels, a change in the insulator's conduction edge over the channel's valence edge was 0.68 eV off (root mean square), where 0.5 was allowed and predicting no change gives 0.70. A change of insulator was 0.69 eV off for electrons, against 0.64, and 0.87 for holes, against 0.92. Without silica, both were about twice as far off as predicting no change. Against internal photoemission, the conduction edges of insulators other than silica lay 0.5 eV too low on silicon, on average, and 0.5 eV too high on germanium. Barriers for holes were 0.7 eV too high on average, and Al₂O₃'s and HfO₂'s on silicon 0.9 to 2.3 eV too high. Nine of the alloy channels weren't compared, SiGe among them. The channel's gap, which the barrier for electrons subtracts, is unchecked, as are the density, the permittivity and the bonds.", "properties": {}}, "caveats": ["The potential feels no long-range field, and it sets where the ions near the interface end up, and so the interface's dipole. Melting eight pairs again in r²SCAN moved their mean barriers by up to 0.7 eV, and the standard errors leave that out.", "A stack has a gap if r²SCAN gives it over 0.3 eV at its one k-point. The others are averaged in, and the mean is unsound if they are the majority.", "By our own rule, a cell is partly crystallised if its cations' strongest Bragg peak is over half a perfect crystal's. Glassy ones have 0.15 to 0.4 of it, and some lie between.", "The hybrid's gaps of these glasses can miss those of real films by about 2 eV either way. Silica's is 9.9 eV against a measured 8.9 (Afanas'ev and Stesmans, 2000)."], "caution": "Some of these results are doubtful; see the notes after them.", "this_stack": {"electron_barrier_ev": 1.058, "hole_barrier_ev": 4.277, "r2scan_gap_at_one_k_point_ev": 0.15}, "mean_of_all_stacks": {"electron_barrier_ev": 1.441, "hole_barrier_ev": 3.893, "percent_with_a_gap": 50.0}, "partly_crystallised": false, "strongest_bragg_peak_of_the_cations": 0.239, "mean_atom_of_the_channel_faces": {"bonds_to_insulator_anions": 2.062, "bonds_to_insulator_cations": 0.0, "bonds_along_the_face": 0.0, "share_with_under_four_bonds": 0.062}, "largest_force_left_ev_angstrom": 0.32, "quench_ps": 13.8, "structure_from_learned_potential": {"lattice_angstrom": [[11.592, 0.0, 0.0], [0.0, 11.592, 0.0], [0.0, 0.0, 37.517]], "sites_fractional": [["Ge", 0.9711, 0.9892, 0.3882], ["Ge", 0.2564, 0.28, 0.3886], ["Ge", 0.9845, 0.468, 0.3903], ["Ge", 0.2477, 0.7719, 0.3891], ["Ge", 0.4612, 0.9685, 0.3999], ["Ge", 0.7623, 0.2865, 0.3905], ["Ge", 0.4658, 0.4745, 0.389], ["Ge", 0.7593, 0.8004, 0.3867], ["Ge", 0.1228, 0.3796, 0.3475], ["Sn", 0.3735, 0.1218, 0.3538], ["Ge", 0.1139, 0.8798, 0.3499], ["Sn", 0.3652, 0.629, 0.3493], ["Ge", 0.6194, 0.3828, 0.3508], ["Sn", 0.8608, 0.1329, 0.3485], ["Ge", 0.6083, 0.8885, 0.3504], ["Sn", 0.8708, 0.6289, 0.3546], ["Ge", 0.0027, 0.2535, 0.3095], ["Ge", 0.244, 0.9975, 0.311], ["Ge", 0.0006, 0.7498, 0.3106], ["Ge", 0.2442, 0.4974, 0.3084], ["Ge", 0.5042, 0.2507, 0.3116], ["Ge", 0.7384, 0.9968, 0.3092], ["Ge", 0.5027, 0.7541, 0.3104], ["Ge", 0.7454, 0.5012, 0.311], ["Ge", 0.125, 0.125, 0.2716], ["Ge", 0.375, 0.375, 0.2716], ["Ge", 0.125, 0.625, 0.2716], ["Ge", 0.375, 0.875, 0.2716], ["Ge", 0.625, 0.125, 0.2716], ["Ge", 0.875, 0.375, 0.2716], ["Ge", 0.625, 0.625, 0.2716], ["Ge", 0.875, 0.875, 0.2716], ["Ge", 0.0041, 0.9959, 0.2343], ["Ge", 0.2459, 0.2541, 0.2343], ["Ge", 0.0041, 0.4959, 0.2343], ["Ge", 0.2459, 0.7541, 0.2343], ["Ge", 0.5041, 0.9959, 0.2343], ["Ge", 0.7459, 0.2541, 0.2343], ["Ge", 0.5041, 0.4959, 0.2343], ["Ge", 0.7459, 0.7541, 0.2343], ["Ge", 0.125, 0.375, 0.1944], ["Sn", 0.375, 0.125, 0.1944], ["Ge", 0.125, 0.875, 0.1944], ["Sn", 0.375, 0.625, 0.1944], ["Ge", 0.625, 0.375, 0.1944], ["Sn", 0.875, 0.125, 0.1944], ["Ge", 0.625, 0.875, 0.1944], ["Sn", 0.875, 0.625, 0.1944], ["Ge", 0.0041, 0.2541, 0.1545], ["Ge", 0.2459, 0.9959, 0.1545], ["Ge", 0.0041, 0.7541, 0.1545], ["Ge", 0.2459, 0.4959, 0.1545], ["Ge", 0.5041, 0.2541, 0.1545], ["Ge", 0.7459, 0.9959, 0.1545], ["Ge", 0.5041, 0.7541, 0.1545], ["Ge", 0.7459, 0.4959, 0.1545], ["Ge", 0.125, 0.125, 0.1171], ["Ge", 0.375, 0.375, 0.1171], ["Ge", 0.125, 0.625, 0.1171], ["Ge", 0.375, 0.875, 0.1171], ["Ge", 0.625, 0.125, 0.1171], ["Ge", 0.875, 0.375, 0.1171], ["Ge", 0.625, 0.625, 0.1171], ["Ge", 0.875, 0.875, 0.1171], ["Ge", 0.9985, 0.0032, 0.0787], ["Ge", 0.2531, 0.2483, 0.0804], ["Ge", 0.0191, 0.4834, 0.0803], ["Ge", 0.2466, 0.7559, 0.0787], ["Ge", 0.5073, 0.9922, 0.0802], ["Ge", 0.7429, 0.2594, 0.0787], ["Ge", 0.4873, 0.5077, 0.0813], ["Ge", 0.7594, 0.7481, 0.0793], ["Ge", 0.1104, 0.3356, 0.041], ["Sn", 0.3871, 0.1249, 0.0392], ["Ge", 0.1307, 0.8885, 0.0411], ["Sn", 0.3585, 0.6203, 0.0353], ["Ge", 0.6038, 0.3798, 0.0451], ["Sn", 0.8847, 0.1449, 0.0367], ["Ge", 0.6286, 0.8664, 0.044], ["Sn", 0.8949, 0.6121, 0.0393], ["Ge", 0.0113, 0.1839, 0.9786], ["Ge", 0.2384, 0.022, 0.9997], ["Ge", 0.0791, 0.7648, 0.9915], ["Ge", 0.251, 0.4462, 0.0024], ["Ge", 0.4893, 0.2756, 0.9973], ["Ge", 0.7407, 0.9977, 0.0068], ["Ge", 0.5324, 0.7275, 0.0045], ["Ge", 0.717, 0.5131, 0.012], ["O", 0.6724, 0.7575, 0.424], ["O", 0.3782, 0.5676, 0.9299], ["O", 0.9031, 0.8462, 0.8924], ["Nb", 0.2663, 0.1469, 0.7284], ["O", 0.0467, 0.5027, 0.4318], ["O", 0.4114, 0.5236, 0.7518], ["O", 0.7441, 0.3933, 0.508], ["O", 0.5668, 0.1812, 0.4953], ["O", 0.8257, 0.6371, 0.6392], ["O", 0.3929, 0.9535, 0.6243], ["Nb", 0.6296, 0.1256, 0.9286], ["O", 0.5073, 0.8518, 0.8112], ["Nb", 0.8801, 0.6643, 0.5923], ["Nb", 0.0194, 0.8919, 0.6947], ["O", 0.4611, 0.78, 0.7406], ["O", 0.9942, 0.6389, 0.9949], ["Nb", 0.7472, 0.4149, 0.9301], ["O", 0.8719, 0.517, 0.5682], ["O", 0.6364, 0.1272, 0.8734], ["O", 0.0104, 0.3243, 0.9594], ["O", 0.7647, 0.074, 0.8115], ["O", 0.394, 0.0428, 0.7355], ["O", 0.9122, 0.0799, 0.8674], ["O", 0.4927, 0.0104, 0.4435], ["O", 0.5053, 0.0767, 0.7979], ["O", 0.1471, 0.0187, 0.6166], ["O", 0.8467, 0.9126, 0.4035], ["O", 0.8787, 0.8011, 0.7037], ["O", 0.7031, 0.2643, 0.4339], ["O", 0.501, 0.6129, 0.8468], ["O", 0.4933, 0.0315, 0.9219], ["O", 0.8179, 0.9029, 0.9763], ["O", 0.5045, 0.8218, 0.888], ["O", 0.7684, 0.6913, 0.551], ["Nb", 0.0281, 0.3133, 0.7458], ["Hf", 0.4466, 0.4121, 0.9248], ["O", 0.1789, 0.7021, 0.4244], ["O", 0.0838, 0.6273, 0.9198], ["O", 0.7755, 0.9498, 0.5208], ["O", 0.6404, 0.4776, 0.7354], ["O", 0.0555, 0.41, 0.8909], ["O", 0.8802, 0.5168, 0.932], ["O", 0.3122, 0.2868, 0.7512], ["O", 0.0275, 0.7107, 0.5882], ["O", 0.224, 0.5672, 0.8684], ["O", 0.0257, 0.2241, 0.7867], ["Nb", 0.6438, 0.0931, 0.7782], ["O", 0.0235, 0.0601, 0.4255], ["O", 0.162, 0.8809, 0.5573], ["O", 0.0423, 0.1408, 0.4973], ["Nb", 0.9107, 0.4468, 0.8406], ["Hf", 0.4293, 0.0547, 0.4918], ["O", 0.3004, 0.3879, 0.8195], ["Nb", 0.7312, 0.3919, 0.7628], ["O", 0.033, 0.8506, 0.9546], ["O", 0.1748, 0.9552, 0.4649], ["O", 0.6648, 0.2434, 0.7583], ["Nb", 0.7028, 0.2511, 0.4839], ["Nb", 0.2048, 0.3805, 0.8612], ["O", 0.6082, 0.4886, 0.9292], ["Nb", 0.8544, 0.7558, 0.8521], ["O", 0.8689, 0.3383, 0.7375], ["Nb", 0.0345, 0.471, 0.936], ["Nb", 0.0576, 0.6488, 0.456], ["O", 0.8998, 0.3452, 0.4003], ["O", 0.6825, 0.6128, 0.493], ["O", 0.4473, 0.0649, 0.5479], ["Nb", 0.2406, 0.6544, 0.9292], ["O", 0.9722, 0.0303, 0.7008], ["Nb", 0.4548, 0.9208, 0.7652], ["Nb", 0.9087, 0.9364, 0.9363], ["O", 0.2266, 0.5905, 0.7925], ["O", 0.1992, 0.9125, 0.6843], ["O", 0.7111, 0.6589, 0.8519], ["O", 0.844, 0.47, 0.7973], ["O", 0.9355, 0.572, 0.4958], ["Hf", 0.0311, 0.8957, 0.5936], ["O", 0.85, 0.8382, 0.5929], ["Nb", 0.1401, 0.1127, 0.4595], ["Nb", 0.8086, 0.5433, 0.5207], ["O", 0.6309, 0.4185, 0.8074], ["O", 0.9641, 0.0849, 0.9435], ["O", 0.1342, 0.4368, 0.7509], ["Nb", 0.568, 0.7653, 0.8473], ["O", 0.5399, 0.8287, 0.5591], ["O", 0.3581, 0.858, 0.4086], ["O", 0.2923, 0.7942, 0.9096], ["Nb", 0.49, 0.9615, 0.5816], ["O", 0.1428, 0.2251, 0.8552], ["O", 0.7645, 0.5277, 0.4223], ["O", 0.5265, 0.2608, 0.9492], ["O", 0.4981, 0.8053, 0.9637], ["Nb", 0.5467, 0.634, 0.7435], ["O", 0.7407, 0.2562, 0.9224], ["Nb", 0.2586, 0.0051, 0.6495], ["O", 0.7586, 0.4051, 0.9799], ["Nb", 0.015, 0.1552, 0.8344], ["O", 0.2859, 0.1402, 0.677], ["O", 0.0142, 0.8603, 0.6456], ["O", 0.3062, 0.957, 0.9617], ["O", 0.9552, 0.0328, 0.5668], ["O", 0.3807, 0.3808, 0.9801], ["O", 0.5179, 0.5367, 0.4296], ["O", 0.8921, 0.8225, 0.8132], ["Nb", 0.135, 0.6257, 0.831], ["O", 0.219, 0.717, 0.9754], ["Hf", 0.7167, 0.8614, 0.5595], ["O", 0.0075, 0.9075, 0.5064], ["O", 0.184, 0.4904, 0.9612], ["O", 0.6415, 0.9911, 0.5916], ["O", 0.9465, 0.7339, 0.4411], ["Nb", 0.802, 0.6683, 0.6898], ["O", 0.3018, 0.3559, 0.8986], ["O", 0.1783, 0.2343, 0.4258], ["O", 0.6383, 0.6267, 0.9902], ["O", 0.1089, 0.2301, 0.7143], ["O", 0.0654, 0.0135, 0.8167], ["O", 0.7702, 0.4527, 0.8727], ["O", 0.365, 0.3741, 0.4063], ["Nb", 0.6581, 0.6086, 0.4435], ["O", 0.1575, 0.1397, 0.9816], ["O", 0.345, 0.9046, 0.5066], ["O", 0.133, 0.7841, 0.823], ["O", 0.8661, 0.5594, 0.7139], ["O", 0.7525, 0.0106, 0.9164], ["Nb", 0.6148, 0.4929, 0.8499], ["O", 0.6163, 0.6619, 0.7834], ["O", 0.3027, 0.8939, 0.7844], ["O", 0.0765, 0.8427, 0.746], ["Nb", 0.2876, 0.4432, 0.7714], ["O", 0.1769, 0.0558, 0.7569], ["O", 0.6532, 0.0833, 0.9768], ["Nb", 0.9234, 0.0316, 0.5191], ["Nb", 0.755, 0.031, 0.8619], ["O", 0.1524, 0.7108, 0.4966], ["O", 0.6202, 0.9665, 0.7498], ["O", 0.294, 0.1409, 0.4808], ["O", 0.908, 0.2892, 0.8419], ["Nb", 0.1428, 0.9074, 0.7847], ["O", 0.9622, 0.6218, 0.8497], ["O", 0.7081, 0.8751, 0.8541], ["O", 0.6427, 0.6783, 0.7038], ["Nb", 0.4161, 0.889, 0.9308], ["Nb", 0.1878, 0.8629, 0.5083], ["O", 0.5229, 0.3933, 0.875], ["O", 0.0755, 0.4549, 0.8259], ["O", 0.8177, 0.1558, 0.4963]]}, "structure_after_r2scan": {"lattice_angstrom": [[11.592, 0.0, 0.0], [0.0, 11.592, 0.0], [0.0, 0.0, 37.517]], "sites_fractional": [["Ge", 0.9781, 0.9818, 0.384], ["Ge", 0.2581, 0.2743, 0.3893], ["Ge", 0.9888, 0.4578, 0.3861], ["Ge", 0.2458, 0.7689, 0.3847], ["Ge", 0.468, 0.9558, 0.395], ["Ge", 0.7634, 0.2824, 0.387], ["Ge", 0.466, 0.4718, 0.3877], ["Ge", 0.7689, 0.7934, 0.3867], ["Ge", 0.1277, 0.3695, 0.3462], ["Sn", 0.375, 0.1187, 0.3544], ["Ge", 0.1169, 0.877, 0.3461], ["Sn", 0.3657, 0.6239, 0.3482], ["Ge", 0.6196, 0.3819, 0.35], ["Sn", 0.8626, 0.1274, 0.3476], ["Ge", 0.6162, 0.8779, 0.35], ["Sn", 0.8743, 0.6232, 0.3546], ["Ge", 0.0021, 0.2502, 0.3083], ["Ge", 0.2463, 0.9993, 0.3097], ["Ge", 0.9993, 0.7469, 0.3093], ["Ge", 0.2429, 0.4941, 0.3074], ["Ge", 0.5033, 0.2492, 0.3112], ["Ge", 0.7377, 0.9942, 0.3083], ["Ge", 0.5032, 0.7514, 0.3094], ["Ge", 0.7459, 0.501, 0.3104], ["Ge", 0.125, 0.125, 0.2716], ["Ge", 0.375, 0.375, 0.2716], ["Ge", 0.125, 0.625, 0.2716], ["Ge", 0.375, 0.875, 0.2716], ["Ge", 0.625, 0.125, 0.2716], ["Ge", 0.875, 0.375, 0.2716], ["Ge", 0.625, 0.625, 0.2716], ["Ge", 0.875, 0.875, 0.2716], ["Ge", 0.0041, 0.9959, 0.2343], ["Ge", 0.2459, 0.2541, 0.2343], ["Ge", 0.0041, 0.4959, 0.2343], ["Ge", 0.2459, 0.7541, 0.2343], ["Ge", 0.5041, 0.9959, 0.2343], ["Ge", 0.7459, 0.2541, 0.2343], ["Ge", 0.5041, 0.4959, 0.2343], ["Ge", 0.7459, 0.7541, 0.2343], ["Ge", 0.125, 0.375, 0.1944], ["Sn", 0.375, 0.125, 0.1944], ["Ge", 0.125, 0.875, 0.1944], ["Sn", 0.375, 0.625, 0.1944], ["Ge", 0.625, 0.375, 0.1944], ["Sn", 0.875, 0.125, 0.1944], ["Ge", 0.625, 0.875, 0.1944], ["Sn", 0.875, 0.625, 0.1944], ["Ge", 0.0041, 0.2541, 0.1545], ["Ge", 0.2459, 0.9959, 0.1545], ["Ge", 0.0041, 0.7541, 0.1545], ["Ge", 0.2459, 0.4959, 0.1545], ["Ge", 0.5041, 0.2541, 0.1545], ["Ge", 0.7459, 0.9959, 0.1545], ["Ge", 0.5041, 0.7541, 0.1545], ["Ge", 0.7459, 0.4959, 0.1545], ["Ge", 0.125, 0.125, 0.1171], ["Ge", 0.375, 0.375, 0.1171], ["Ge", 0.125, 0.625, 0.1171], ["Ge", 0.375, 0.875, 0.1171], ["Ge", 0.625, 0.125, 0.1171], ["Ge", 0.875, 0.375, 0.1171], ["Ge", 0.625, 0.625, 0.1171], ["Ge", 0.875, 0.875, 0.1171], ["Ge", 1.0, 0.0019, 0.0781], ["Ge", 0.2489, 0.2485, 0.0808], ["Ge", 0.0204, 0.4847, 0.0792], ["Ge", 0.2484, 0.7526, 0.078], ["Ge", 0.5032, 0.9948, 0.0795], ["Ge", 0.7444, 0.2596, 0.0789], ["Ge", 0.4914, 0.5077, 0.0822], ["Ge", 0.7539, 0.7543, 0.0786], ["Ge", 0.111, 0.3326, 0.0387], ["Sn", 0.3932, 0.1413, 0.0395], ["Ge", 0.1344, 0.888, 0.0406], ["Sn", 0.3597, 0.6112, 0.0342], ["Ge", 0.5955, 0.3703, 0.0473], ["Sn", 0.8833, 0.1398, 0.034], ["Ge", 0.622, 0.8694, 0.0406], ["Sn", 0.8867, 0.613, 0.0408], ["Ge", 0.0139, 0.1657, 0.9759], ["Ge", 0.2512, 0.0202, 0.0004], ["Ge", 0.0696, 0.7675, 0.9915], ["Ge", 0.2664, 0.4298, 0.9989], ["Ge", 0.5149, 0.2655, 0.9943], ["Ge", 0.7335, 0.9984, 0.0014], ["Ge", 0.5326, 0.7183, 0.0025], ["Ge", 0.7134, 0.5041, 0.0141], ["O", 0.6817, 0.7508, 0.4242], ["O", 0.3672, 0.5554, 0.9248], ["O", 0.899, 0.8225, 0.8892], ["Nb", 0.2566, 0.132, 0.719], ["O", 0.0617, 0.4858, 0.4269], ["O", 0.3883, 0.5204, 0.7382], ["O", 0.7639, 0.3521, 0.5053], ["O", 0.5761, 0.1545, 0.4919], ["O", 0.8415, 0.5912, 0.6378], ["O", 0.3989, 0.9216, 0.6188], ["Nb", 0.6215, 0.1208, 0.9204], ["O", 0.5205, 0.847, 0.7998], ["Nb", 0.893, 0.623, 0.5891], ["Nb", 0.0291, 0.8518, 0.6888], ["O", 0.4605, 0.7718, 0.7281], ["O", 0.9734, 0.652, 0.9951], ["Nb", 0.7555, 0.401, 0.9309], ["O", 0.8877, 0.479, 0.565], ["O", 0.6416, 0.1231, 0.8662], ["O", 0.0143, 0.3046, 0.955], ["O", 0.7556, 0.0634, 0.8042], ["O", 0.3888, 0.0272, 0.7253], ["O", 0.919, 0.0601, 0.8579], ["O", 0.5069, 0.9885, 0.4392], ["O", 0.5041, 0.0736, 0.7865], ["O", 0.1507, 0.9791, 0.6118], ["O", 0.8614, 0.9021, 0.4032], ["O", 0.8903, 0.7512, 0.6992], ["O", 0.706, 0.2491, 0.4305], ["O", 0.4975, 0.6175, 0.8315], ["O", 0.5013, 0.0068, 0.9157], ["O", 0.8108, 0.8989, 0.9716], ["O", 0.4857, 0.8122, 0.8802], ["O", 0.7794, 0.6487, 0.5487], ["Nb", 0.0065, 0.2876, 0.7371], ["Hf", 0.4527, 0.4049, 0.9178], ["O", 0.1683, 0.7013, 0.4192], ["O", 0.0957, 0.6027, 0.9116], ["O", 0.7819, 0.9077, 0.5172], ["O", 0.6061, 0.4534, 0.721], ["O", 0.0975, 0.378, 0.8888], ["O", 0.8934, 0.4839, 0.9184], ["O", 0.3023, 0.2757, 0.7381], ["O", 0.0382, 0.6717, 0.5818], ["O", 0.2333, 0.545, 0.8542], ["O", 0.9962, 0.1962, 0.7784], ["Nb", 0.6446, 0.0876, 0.7685], ["O", 0.0447, 0.0493, 0.4202], ["O", 0.1691, 0.8507, 0.5518], ["O", 0.0507, 0.1071, 0.4956], ["Nb", 0.9044, 0.4279, 0.8279], ["Hf", 0.4426, 0.0262, 0.487], ["O", 0.3015, 0.3786, 0.805], ["Nb", 0.7249, 0.3889, 0.7457], ["O", 0.0283, 0.8409, 0.9517], ["O", 0.18, 0.9333, 0.4616], ["O", 0.6687, 0.2344, 0.7468], ["Nb", 0.7138, 0.2174, 0.4793], ["Nb", 0.2189, 0.3666, 0.8509], ["O", 0.6141, 0.4702, 0.9263], ["Nb", 0.8526, 0.7448, 0.8472], ["O", 0.8602, 0.307, 0.7193], ["Nb", 0.048, 0.4422, 0.9299], ["Nb", 0.0606, 0.6292, 0.4512], ["O", 0.9009, 0.3391, 0.398], ["O", 0.7034, 0.5754, 0.4883], ["O", 0.4659, 0.0263, 0.5434], ["Nb", 0.2354, 0.6452, 0.9314], ["O", 0.9748, 0.9882, 0.6904], ["Nb", 0.4603, 0.9111, 0.7539], ["Nb", 0.9033, 0.9257, 0.9323], ["O", 0.2014, 0.5737, 0.78], ["O", 0.2078, 0.8816, 0.679], ["O", 0.7023, 0.6577, 0.8428], ["O", 0.8634, 0.4196, 0.7808], ["O", 0.9502, 0.5388, 0.4927], ["Hf", 0.0394, 0.8571, 0.588], ["O", 0.8593, 0.7956, 0.5904], ["Nb", 0.1501, 0.0949, 0.4571], ["Nb", 0.8234, 0.5043, 0.5166], ["O", 0.6405, 0.4191, 0.7919], ["O", 0.9641, 0.0719, 0.9401], ["O", 0.114, 0.4115, 0.7416], ["Nb", 0.5599, 0.7661, 0.8402], ["O", 0.5503, 0.7876, 0.5545], ["O", 0.3583, 0.852, 0.4042], ["O", 0.2857, 0.7848, 0.911], ["Nb", 0.5008, 0.921, 0.5771], ["O", 0.1533, 0.213, 0.8421], ["O", 0.7515, 0.5185, 0.4114], ["O", 0.5208, 0.2426, 0.9257], ["O", 0.5021, 0.7832, 0.9588], ["Nb", 0.5328, 0.6168, 0.729], ["O", 0.7519, 0.2475, 0.9204], ["Nb", 0.2648, 0.9739, 0.6439], ["O", 0.7755, 0.411, 0.9796], ["Nb", 0.0189, 0.1409, 0.8263], ["O", 0.2775, 0.1173, 0.6678], ["O", 0.0296, 0.8109, 0.6406], ["O", 0.3218, 0.9485, 0.9629], ["O", 0.9591, 0.9914, 0.562], ["O", 0.3887, 0.3701, 0.9728], ["O", 0.5161, 0.5394, 0.4279], ["O", 0.8943, 0.8251, 0.8111], ["Nb", 0.1292, 0.6072, 0.8224], ["O", 0.2067, 0.7065, 0.9773], ["Hf", 0.7265, 0.8195, 0.5561], ["O", 0.0113, 0.8715, 0.5], ["O", 0.1804, 0.4805, 0.9606], ["O", 0.6521, 0.9471, 0.5885], ["O", 0.9351, 0.6983, 0.4388], ["Nb", 0.7975, 0.6323, 0.6851], ["O", 0.3262, 0.339, 0.8846], ["O", 0.1859, 0.2304, 0.4282], ["O", 0.6379, 0.6151, 0.9898], ["O", 0.0962, 0.2045, 0.7072], ["O", 0.0821, 0.0001, 0.811], ["O", 0.768, 0.4522, 0.8556], ["O", 0.3654, 0.3724, 0.4054], ["Nb", 0.6632, 0.598, 0.4398], ["O", 0.1599, 0.1231, 0.9783], ["O", 0.357, 0.8742, 0.5009], ["O", 0.138, 0.7675, 0.8161], ["O", 0.8175, 0.5194, 0.7174], ["O", 0.7621, 0.0027, 0.9079], ["Nb", 0.6153, 0.497, 0.835], ["O", 0.612, 0.6382, 0.7669], ["O", 0.3105, 0.883, 0.7767], ["O", 0.0843, 0.8225, 0.7408], ["Nb", 0.2716, 0.4317, 0.7588], ["O", 0.1776, 0.0408, 0.7499], ["O", 0.6524, 0.0787, 0.9687], ["Nb", 0.9291, 0.9936, 0.5137], ["Nb", 0.7571, 0.0216, 0.8556], ["O", 0.1639, 0.6849, 0.4911], ["O", 0.6215, 0.9601, 0.7393], ["O", 0.3066, 0.1122, 0.4774], ["O", 0.9198, 0.2767, 0.8406], ["Nb", 0.1517, 0.8907, 0.7792], ["O", 0.9541, 0.607, 0.8372], ["O", 0.7048, 0.8672, 0.8496], ["O", 0.6384, 0.6607, 0.6897], ["Nb", 0.416, 0.8748, 0.929], ["Nb", 0.1997, 0.8358, 0.5026], ["O", 0.5297, 0.4141, 0.8653], ["O", 0.074, 0.4358, 0.821], ["O", 0.8237, 0.1107, 0.4878]]}, "definitions": "The barrier for holes is the channel's valence edge less the insulator's, and that for electrons is the insulator's conduction edge less the channel's. By our own rule, the glass's valence edge passes over one filled level for every 20 anions, which in oxides usually puts it 0.2 to 0.7 eV under the highest, and with nitrogen can put it further. Its conduction edge passes over up to as many empty levels that are spread over fewer than ten atoms.", "notes_on_the_results": {"caveats": ["The channel has next to no gap in this calculation, and any that the real one has would lower the barrier for electrons."]}, "run_times": ["r²SCAN and HSE06 on the channel's crystal in our DFT code (8 atoms): 55 s on 16 vCPUs (Intel Xeon).", "melt, quench and vibrations of the glass with PET-MAD, 6 runs (100 atoms): 1,700 to 2,120 s each on 4 vCPUs (AMD EPYC).", "r²SCAN relaxation of the glass in our DFT code, 6 runs (100 atoms): 446 to 1,122 s each on 16 vCPUs (AMD EPYC, Intel Xeon).", "levels of the glass in our DFT code, once with HSE06 and twice with dielectric-dependent PBE0, 6 runs (100 atoms): 338 to 763 s each on 16 vCPUs (AMD EPYC, Intel Xeon).", "melt and quench of the insulator on the channel with PET-MAD, 10 runs (235 atoms): 581 to 1,154 s each on 16 vCPUs (AMD EPYC, Intel Xeon).", "r²SCAN relaxation of the stack in our DFT code, 10 runs (235 atoms): 431 to 1,075 s each on 16 vCPUs (AMD EPYC, Intel Xeon)."]}